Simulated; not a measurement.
{"formula": "ScNbMn4", "space_group": "R3m", "property": "magnetic moments under pressure", "method": {"name": "r²SCAN, from cells of slightly less and more volume with the shape and atoms relaxed, at 0 K", "program": "dft", "known_error": "In our tests of r²SCAN on three strongly magnetic metals, the net moment's fall with pressure was within 12% of the measured one in two of them, but three times too small in YFe₂, and in 29 crystals whose d ln m/d ln V was 1 or more, another meta-GGA found no magnetic order in half, and typically differed by a factor of two in the rest."}, "notes": ["r²SCAN can give V, Cr or Mn moments that are too large, or that the real metal lacks, and may then make it far too soft. In one test, on ten metals in which a third or more of the atoms were of those elements and had at least 1 μB, three bulk moduli were 24 to 43% below the measured ones, and the rest within 18%.", "The remaining notes are on the crystal's structure and ground state.", "r²SCAN can give a metal moments that are too large, or that the real one lacks, and can choose the wrong order.", "r²SCAN's large moments on Mn made several metals' volumes over 5% too large in our tests."], "caution": "The crystal's structure or ground state is in some doubt; see the notes after the results.", "structure": {"cell": {"a": 5.201, "c": 12.012}, "sites": [["Sc", "3a", 0, 0, 0], ["Nb", "3a", 0, 0, 0.251], ["Mn", "3a", 0, 0, 0.6288], ["Mn", "9b", 0.167, 0.833, 0.4628]], "relaxed_in": "r²SCAN", "starting_structure": "a calculated one from the Open Quantum Materials Database"}, "values": {"log_moment_slope_with_log_volume": 1.63, "hydrostatic_bulk_modulus_GPa": 68.0}, "ground_state": {"method": "r²SCAN", "program": "dft", "energy_above_hull_meV_per_atom": 50, "magnetic_order": "ferrimagnetic"}, "notes_on_the_results": {"notes": ["With 2% less and more volume (steps of 0.02 in ln V), and the shape and atoms relaxed, in the same magnetic order, the pressure changes by +1.33 and −1.38 GPa, which is a bulk modulus of 68.0 GPa. Each 1% of volume changes a by 0.31% and c by 0.38%.", "The integral of the spin density's size, which is 2.57 μB per atom, changes by −3.47% when squeezed and by +3.06% when stretched, so d ln m/d ln V is 1.63. The net moment changes by −0.026 and +0.001 μB per formula unit.", "The remaining notes are on the crystal's structure and ground state.", "The crystal's relaxation began in space group F-43m with 6 atoms in the primitive cell, and didn't keep that symmetry.", "Against the structure on which the magnetic orders were first compared, the lowest one's relaxation strains the crystal by up to 4.0%."]}, "run_times": {"this_property": ["r²SCAN relaxation in a fixed cell, 5 runs (6 atoms, 1,024 k-points, spin-polarised): from 16 s (2 steps) to 26 s (4 steps) on 16 vCPUs (AMD EPYC), summing to 96 s."]}}